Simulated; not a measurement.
{"formula": "Zr2CSb", "space_group": "R-3m", "property": "plasma frequency and Fermi velocity", "method": {"name": "r²SCAN", "program": "The DFT code and BoltzTraP2 26.3.1", "known_error": "In our tests on 28 metals, its plasma frequencies missed the measured ones by 13% in the median and were mostly too high, most of all in the magnets Fe and FeSn, at 1.7 and 2.6 times the measured."}, "notes": ["BoltzTraP2 interpolated the bands from 319 irreducible k-points. The sums over the Fermi surface are at 300 K, without spin–orbit coupling. The plasma frequency is Drude's, unscreened. All electrons are taken to have one mean free path λ, which isn't calculated. Correlations that make electrons heavier are left out."], "structure": {"cell": {"a": 3.472, "c": 21.004}, "sites": [["Zr", "6c", 0, 0, 0.2764], ["C", "3a", 0, 0, 0], ["Sb", "3b", 0, 0, 0.5]], "relaxed_in": "r²SCAN", "starting_structure": "a calculated one from the Alexandria database"}, "values": {"plasma_frequency_eV": 4.79, "rms_fermi_velocity_1e5_m_per_s": 5.62, "resistivity_times_mean_free_path_1e-16_ohm_m2": 12.5, "lowest_plasma_frequency_eV": 3.12, "highest_plasma_frequency_eV": 5.43, "resistivity_times_mean_free_path_along_best_axis_1e-16_ohm_m2": 9.94, "resistivity_times_mean_free_path_along_worst_axis_1e-16_ohm_m2": 26.3}, "ground_state": {"method": "r²SCAN", "program": "dft", "energy_above_hull_meV_per_atom": 84, "magnetic_order": "none"}, "notes_on_the_results": {"notes": ["The plasma frequency is 5.43 eV in the ab plane and 3.12 along c, with a root mean square of 4.79. On their own k-mesh, these sums have 0.51 states per eV and atom at the Fermi level.", "The resistivity times λ is 9.94 × 10⁻¹⁶ Ω m² in the ab plane and 26.3 along c, with a harmonic mean of 12.5.", "The remaining notes are on the crystal's structure and ground state.", "Another structure of this formula, one from Alexandria in space group P6_3/mmc, lies 70 meV per atom below the crystal."]}, "run_times": {"this_property": ["r²SCAN single point with band energies, 3 runs (4 atoms, 722 k-points): from 11 s (bands at 320 k-points) to 17 s (bands at 319 k-points) on 4 vCPUs (Intel Xeon), summing to 44 s.", "BoltzTraP2, band interpolation and Boltzmann transport, 2 runs (4 atoms, 4 bands): 6 s (132 irreducible k-points) and 6 s (319 irreducible k-points) on 4 vCPUs (AMD EPYC).", "Together these used 3.7 vCPU-minutes."]}}